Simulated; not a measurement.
{"formula": "MgAl2GeN4", "space_group": "I-42m", "property": "phonon spectrum", "method": {"name": "harmonic phonons by finite displacements in r²SCAN", "program": "The DFT code for the forces and phonopy 4.13 for the interpolation, with our own scripts for the force constants and sums", "known_error": "In our tests of r²SCAN on insulators without moments, the highest optical frequency at Γ, without any longitudinal shift, was typically 1.3% from the measured one (91 crystals) and the entropy at 298 K 1.2% (62), with nine in ten within about 6 and 4%, but one soft polar mode was 30% too low."}, "notes": ["The force constants are from frozen waves at 10 distinct wavevectors, on a superlattice that is at least 12 Å across.", "The LO–TO splitting is from Born charges and ε∞ found by perturbation theory with r²SCAN.", "The optical frequencies at Γ are without the shift of the longitudinal modes.", "The sums over the modes are given whether or not the crystal survives to each temperature, and leave out anharmonicity and thermal expansion.", "An instability between the calculated wavevectors could be missed, as could a weak one to a uniform strain.", "The Debye temperature is that of a Debye spectrum with the same mean frequency, and can lie far from the usual one, which rests on the sound waves.", "The dispersion's lines are in the reciprocal axes of the conventional cell, and run from Γ up to the wave that doubles the primitive cell. A point with * is interpolated, which is least sure for the lowest branches, and can make a real mode imaginary. At ζ = 0 the longitudinal modes have their shift for that direction.", "Wavevectors q are in the reciprocal axes of the conventional cell.", "The remaining notes are on the crystal's structure and ground state.", "The gap in r²SCAN is typically 20 to 30% too narrow, by our tests."], "structure": {"cell": {"a": 4.501, "c": 8.716}, "sites": [["Mg", "2a", 0, 0, 0], ["Al", "4d", 0, 0.5, 0.25], ["Ge", "2b", 0, 0, 0.5], ["N", "8i", 0.2318, 0.2318, 0.3687]], "relaxed_in": "r²SCAN", "starting_structure": "a calculated one from the Alexandria database"}, "values": {"has_imaginary_modes": false, "highest_frequency_cm-1": 856, "optical_frequencies_at_gamma_cm-1": [292, 301, 301, 349, 349, 374, 464, 464, 488, 578, 578, 596, 598, 647, 647, 650, 691, 691, 696, 723, 736], "highest_longitudinal_frequency_at_gamma_cm-1": 856, "frequencies_at_zone_boundary_cm-1": {"q = (1/2, 0, 1/2)": [165, 199, 222, 235, 282, 290, 337, 381, 381, 390, 438, 441, 560, 575, 601, 605, 645, 658, 689, 694, 724, 727, 768, 808], "q = (1/2, 1/2, 0)": [178, 180, 180, 220, 227, 248, 287, 334, 390, 443, 483, 525, 573, 578, 595, 619, 635, 636, 654, 684, 730, 730, 739, 773], "q = (0, 0, 1)": [195, 195, 239, 239, 244, 284, 291, 291, 340, 344, 518, 518, 581, 581, 617, 635, 660, 660, 681, 682, 682, 706, 786, 825]}, "dispersion_cm-1": {"(ζ, 0, 0)": {"ζ = 0": [0, 0, 0, 292, 301, 301, 349, 349, 374, 464, 467, 488, 578, 585, 596, 598, 647, 650, 691, 691, 696, 723, 736, 856], "ζ = 1/4*": [106, 113, 151, 262, 285, 321, 322, 346, 396, 448, 452, 470, 570, 578, 594, 596, 649, 656, 684, 701, 716, 724, 734, 842], "ζ = 1/2": [178, 193, 196, 224, 298, 303, 353, 357, 380, 408, 423, 447, 559, 575, 603, 603, 647, 655, 684, 704, 713, 746, 752, 816], "ζ = 3/4*": [186, 189, 214, 256, 278, 284, 301, 339, 354, 366, 464, 494, 570, 575, 613, 639, 639, 658, 680, 689, 698, 740, 775, 810], "ζ = 1": [195, 195, 239, 239, 244, 284, 291, 291, 340, 344, 518, 518, 581, 581, 617, 635, 660, 660, 681, 682, 682, 706, 786, 825]}, "(ζ, ζ, 0)": {"ζ = 0": [0, 0, 0, 292, 301, 301, 349, 349, 374, 464, 467, 488, 578, 585, 596, 598, 647, 650, 691, 691, 696, 723, 736, 856], "ζ = 1/8*": [57, 86, 122, 277, 295, 316, 317, 346, 393, 445, 474, 479, 573, 580, 595, 600, 646, 654, 685, 697, 708, 722, 735, 848], "ζ = 1/4": [112, 162, 208, 246, 262, 288, 309, 352, 381, 452, 455, 493, 569, 574, 595, 602, 642, 649, 681, 710, 714, 719, 734, 826], "ζ = 3/8*": [160, 187, 203, 225, 253, 262, 276, 332, 391, 443, 475, 515, 573, 573, 595, 611, 637, 641, 664, 695, 723, 727, 736, 794], "ζ = 1/2": [178, 180, 180, 220, 227, 248, 287, 334, 390, 443, 483, 525, 573, 578, 595, 619, 635, 636, 654, 684, 730, 730, 739, 773]}, "(0, 0, ζ)": {"ζ = 0": [0, 0, 0, 292, 301, 301, 349, 349, 374, 464, 464, 496, 578, 578, 596, 647, 647, 650, 683, 691, 691, 696, 736, 855], "ζ = 1/4*": [62, 62, 77, 288, 295, 295, 338, 338, 370, 474, 474, 477, 578, 578, 602, 648, 649, 649, 682, 690, 690, 698, 742, 852], "ζ = 1/2": [120, 120, 151, 279, 280, 280, 316, 316, 360, 433, 495, 495, 579, 579, 612, 642, 653, 653, 681, 688, 688, 701, 758, 844], "ζ = 3/4*": [168, 168, 218, 257, 257, 272, 298, 298, 349, 380, 512, 512, 580, 580, 616, 637, 658, 658, 681, 684, 684, 705, 776, 833], "ζ = 1": [195, 195, 239, 239, 244, 284, 291, 291, 340, 344, 518, 518, 581, 581, 617, 635, 660, 660, 681, 682, 682, 706, 786, 825]}}, "density_of_states": {"bin_width_cm-1": 50, "percent_of_modes": [0, 1, 2, 7, 6, 10, 6, 5, 5, 7, 1, 10, 11, 12, 11, 3, 3, 0]}, "mean_frequency_cm-1": 489, "mean_frequency_by_element_cm-1": {"Mg": 359, "Al": 428, "Ge": 283, "N": 604}, "debye_temperature_of_the_mean_frequency_K": 939, "widest_gap_cm-1": 34, "branch_groups": [{"branches": 12, "range_cm-1": [0, 525], "kinetic_energy_percent": {"Al": 37, "Ge": 23, "Mg": 22, "N": 18}}, {"branches": 2, "range_cm-1": [559, 585], "kinetic_energy_percent": {"N": 77, "Mg": 12}}, {"branches": 10, "range_cm-1": [592, 856], "kinetic_energy_percent": {"N": 83, "Al": 13}}], "zero_point_energy_meV_per_atom": 91.0, "vibrational_free_energy_meV_per_atom": {"50 K": 91, "100 K": 91, "200 K": 87, "298 K": 77, "600 K": 18, "1000 K": -113}, "vibrational_entropy_J_per_K_mol_atoms": {"50 K": 0.2, "100 K": 1.6, "200 K": 6.5, "298 K": 11.8, "600 K": 25.3, "1000 K": 37.1}, "isochoric_heat_capacity_J_per_K_mol_atoms": {"50 K": 0.7, "100 K": 3.8, "200 K": 10.8, "298 K": 15.9, "600 K": 22.0, "1000 K": 23.8}, "isochoric_specific_heat_at_298_K_J_per_g_K": 0.614, "mean_on_site_force_constant_N_per_m": {"Mg": 209, "Al": 334, "Ge": 455, "N": 324}, "rms_displacement_along_one_axis_at_298_K_Å": {"Mg": 0.066, "Al": 0.058, "Ge": 0.053, "N": 0.062}, "rms_displacement_along_one_axis_at_0_K_Å": {"Mg": 0.047, "Al": 0.042, "Ge": 0.032, "N": 0.049}, "rms_displacement_by_axis_at_298_K_Å": {"Mg": {"c": 0.07, "perpendicular to c": 0.064}, "Al": {"c": 0.059, "perpendicular to c": 0.057}, "Ge": {"c": 0.053, "perpendicular to c": 0.053}, "N": {"c": 0.063, "perpendicular to c": 0.061}}}, "ground_state": {"method": "r²SCAN", "program": "dft", "energy_above_hull_meV_per_atom": 38, "magnetic_order": "none"}, "notes_on_the_results": {"notes": ["The zone's boundary is listed only where a wave doubles the cell. The softest mode there has 62% of its kinetic energy on Ge, 19% on N and 18% on Al. Ge moves furthest."]}, "run_times": {"this_property": ["r²SCAN single point, 35 runs: from 7 s (8 atoms, 128 k-points) to 20 s (16 atoms, 64 k-points) on 4 vCPUs (AMD EPYC), summing to 8.7 min.", "r²SCAN single point, 43 runs (32 atoms, 32 k-points): 8 to 14 s each on 16 vCPUs (AMD EPYC), summing to 7.4 min.", "r²SCAN DFPT permittivity and Born charges with their ground state (8 atoms, 5×5×5 k-mesh, further k-points of its own for the field's response): 9 s on 4 vCPUs (Intel Xeon 6975P-C).", "phonopy, phonon spectrum and thermal properties from given force constants (8 atoms): 4 s on 4 vCPUs (AMD EPYC).", "phonopy, phonon density of states from given force constants (8 atoms): 3 s on 4 vCPUs (AMD EPYC).", "phonopy, phonon dispersion from given force constants (8 atoms): 1 s on 4 vCPUs (AMD EPYC).", "Together these used 2.6 vCPU-hours."]}}